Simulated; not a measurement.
{"formula": "Li2CuTaS4", "space_group": "Pmn2_1", "property": "band gap", "method": {"name": "HSE06, without phonons or spin–orbit coupling, but for the values that name the coupling", "program": "dft", "known_error": "In our tests on nine compounds of Cu with an early transition metal, HSE06 was usually too wide, by 0.3 eV on average, and in two such oxides of Ag it was within 0.25."}, "notes": ["The change that spin–orbit coupling makes to the gap is from HSE06 made self-consistent with it.", "Coordinates of k are in the reciprocal axes of the conventional cell."], "values": {"band_gap_eV": 2.75, "gap_type": "direct", "valence_top_at": "zone-boundary point k = (0, 0.5, 0)", "conduction_bottom_at": "zone-boundary point k = (0, 0.5, 0)", "least_direct_gap_eV": 2.75, "band_gap_with_spin_orbit_eV": 2.73, "least_direct_gap_with_spin_orbit_eV": 2.73}, "structure": {"cell": {"a": 7.598, "b": 6.832, "c": 6.351}, "sites": [["Li", "4b", 0.2495, 0.1688, 0], ["Cu", "2a", 0, 0.3426, 0.4969], ["Ta", "2a", 0, 0.6652, 0.002], ["S", "2a", 0, 0.3549, 0.1351], ["S", "2a", 0, 0.6529, 0.6439], ["S", "4b", 0.2496, 0.1765, 0.6113]], "relaxed_in": "r²SCAN", "starting_structure": "a calculated one from the Alexandria database"}, "ground_state": {"method": "r²SCAN", "program": "dft", "energy_above_hull_meV_per_atom": 41, "band_gap_eV": 1.91, "band_gap_with_spin_orbit_eV": 1.87, "magnetic_order": "none"}, "run_times": {"this_property": ["HSE06 single point with band energies, 2 runs (16 atoms): 15 s (3×3×3 k-mesh, bands at 2 k-points) and 30 s (36 k-points, bands at 8 k-points) on 16 vCPUs (Intel Xeon).", "HSE06+SOC single point with band energies (16 atoms, 3×3×3 k-mesh, bands at 2 k-points): 82 s on 32 vCPUs (Intel Xeon).", "Together these used 56 vCPU-minutes."]}}